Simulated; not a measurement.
{"formula": "SrTeO3", "space_group": "Pnma", "property": "band gap", "method": {"name": "HSE06, without phonons or spin–orbit coupling, but for the values that name the coupling", "program": "dft", "known_error": "In our tests on crystals other than halides to which it gave 4 to 6 eV, HSE06 missed 14 measured band gaps by 0.4 eV on average, nearly always too narrow, and 28 edges of absorption by as much, either way."}, "notes": ["HSE06's band edges were sought on its k-mesh, at points where the ground state's bands lie at or near their edges, and where its own levels pointed to a narrower gap. So a place that symmetry doesn't fix is usually taken from those bands, and is only rough.", "The change that spin–orbit coupling makes to the gap is from HSE06 made self-consistent with it.", "Coordinates of k are in the reciprocal axes of the conventional cell."], "caution": "The crystal's structure or ground state is in some doubt; see the notes after the results.", "structure": {"cell": {"a": 6.694, "b": 8.667, "c": 5.964}, "sites": [["Sr", "4a", 0, 0, 0], ["Te", "4c", 0.006, 0.25, 0.4866], ["O", "4c", 0.0823, 0.25, 0.7888], ["O", "8d", 0.1636, 0.089, 0.3694]], "relaxed_in": "r²SCAN", "starting_structure": "a calculated one from the Open Quantum Materials Database"}, "values": {"band_gap_eV": 4.74, "gap_type": "indirect, but nearly direct", "valence_top_at": "Γ", "conduction_bottom_at": "near k = (0, 0.33, 0.2)", "least_direct_gap_eV": 4.77, "least_direct_gap_at": "near k = (0, 0.25, 0)", "band_gap_with_spin_orbit_eV": 4.71, "gap_type_with_spin_orbit": "indirect", "least_direct_gap_with_spin_orbit_eV": 4.76}, "ground_state": {"method": "r²SCAN", "program": "dft", "energy_above_hull_meV_per_atom": 24, "band_gap_eV": 3.94, "band_gap_with_spin_orbit_eV": 3.9, "magnetic_order": "none"}, "notes_on_the_results": {"notes": ["The remaining notes are on the crystal's structure and ground state.", "The crystal lies 24 meV per atom above another structure of this formula, one from the Materials Project in space group P2_1/c."]}, "run_times": {"this_property": ["HSE06 single point with band energies, 2 runs (20 atoms): 14 s (18 k-points, bands at 3 k-points) and 18 s (24 k-points, bands at 4 k-points) on 16 vCPUs.", "HSE06+SOC single point with band energies (20 atoms, 18 k-points, bands at 3 k-points): 58 s on 32 vCPUs (AMD EPYC).", "Together these used 39 vCPU-minutes."]}}